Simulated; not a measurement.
{"material": "ZrO2 with Y on 6.25% of the cation sites and Ta on 6.25% of the cation sites, as a (001) film at 0% biaxial strain", "series": ["Fluorite oxides with 2 Y on cation sites and 2 Ta on cation sites, in a cell of 32 formula units, as a (001) film at 0% strain: the host changes", "ZrO2 with 2 X on cation sites and 2 Ta on cation sites, in a cell of 32 formula units, as a (001) film at 0% strain: the element X changes", "ZrO2 with 2 Y on cation sites and 2 Ta on cation sites, in a cell of 32 formula units, as a (001) film: the strain changes"], "method": "Plane-wave PAW DFT in our DFT code, with static nuclei, in a neutral periodic cell of 32 formula units, Zr28Y2Ta2O64. Structures were searched with the learned potential PET-MAD, which also proposed the steps, and relaxed on r²SCAN+rVV10's forces at the k-point (¼, ¼, ¼). Values in r²SCAN, PBEsol and LDA are each relaxed again in that functional, on its own lattice, and HSE06's are single points on the r²SCAN+rVV10 structures. Energies, gaps and charges are taken on four k-points that include Γ, after a search for lower electronic states, which also tries spin in the main method, and in the others if the gap is narrow. A gap is between the last filled and the first empty level there, a defect's included. The smooth cutoff is centred at 570 eV, or 510 eV in HSE06. The film is a bulk cell with no surfaces, whose plane is held at this strain from the same composition's stress-free polar phase (positive is tensile). It can stretch and shear out of that plane. The polar phase's long axis is a, its polar and spacer layers alternate along b, and its polar axis is c. Space groups are those of the pure oxides. The starting state was tested for a plateau by relaxing its atoms further, towards 0.001 eV/Å, and then its cell if they moved, and any fall of over 0.5 meV per formula unit was kept. The reversed states and any minimum on a route weren't tested so. The cations are in one fixed quasi-random arrangement. Coordinations are Hoppe's effective ones, with their weighted bond lengths. The dopants' and vacancies' sites aren't searched again in the reversed state, so it can differ in energy. Uniform reversal is a climbing elastic band on which the rows of anions along c are held in step, as is the ions' net shift along a and b. The atoms are otherwise free. A barrier is its top over the starting state. That top wasn't tested for a second unstable direction, so a lower way may lie beside it. The polarisation is half the charge that a reversal moves along c, by Berry phases. Those phases, and the images' and the reversed state's energies, are at (¼, ¼, ¼). The steepest slope is the field along c at which the band's own path would run downhill throughout. Nothing is relaxed in a field, so it only estimates the intrinsic coercive field. Real films switch by nuclei and moving walls, at lower fields. The free path holds no atoms, and its barrier depends on the cell's size. It was searched with PET-MAD, on which its way between the saddles rests. The other methods have only the saddle that is highest in the main one.", "known_errors": ["The checks against measurements give mean differences, for r²SCAN+rVV10 unless another method is named. Our marks were set beforehand. A value's is in brackets, and changes between compositions or stresses have to be within 50% of their size, with 80% going the right way.", "The polarisation by the tetragonal route, against spontaneous ones inferred from Y-doped HfO2 films: 12% off on 3 values (mark 20%). This met our marks.", "That polarisation, against √3 times the remanent one of (111) HfO2 films with Ce, Y or Zr: 2.1 times as large on 5 values (mark 20%); the changes are 46% off; 2 of 2 go the right way. This missed our marks. A remanent value counts only the part of a film that is polar and switches.", "The steepest slope of a uniform reversal's energy against its polarisation, on the route where it's least, against the coercive fields along c of (111) HfO2 films with Ce, Y or Zr: 7.7 times as large on 5 values (mark 50%). This missed our marks. Films switch by nuclei and moving walls.", "Barriers have no measured values. Other dopants weren't checked, nor the effects of vacancies or strain.", "VASP's r²SCAN+rVV10 differs by 4% on 22 barriers (of 74 meV per formula unit on average).", "In undoped crystals, on 24 barriers (of 106 meV per formula unit on average), the differences from the RPA are 5% for r²SCAN+rVV10, 7% for r²SCAN, 5% for PBEsol, 9% for LDA and 12% for HSE06.", "The free path is searched twice, the second time harder, and the lower sound one is kept. ", "Our DFT code warns that the Berry phases' mesh is coarse, but 2×2×4 k-points changed 15 polarisations by 0.3% at most.", "Another quasi-random arrangement of the dopants changed 48 uniform barriers by 11% on average, and 37 meV per formula unit at most."], "doubts": ["Some of these results are doubtful; see the notes after them."], "starting_state": {"r²SCAN+rVV10": {"a_b_c_A": [5.274, 5.069, 5.091], "angles_deg": [89.8, 89.9, 90.0], "volume_per_cation_site_A3": 34.02, "by_element": {"Y": {"coordination": 6.8, "bond_A": 2.263, "bader_charge_e": 2.25}, "Zr": {"coordination": 6.7, "bond_A": 2.146, "bader_charge_e": 2.69}, "Ta": {"coordination": 6.6, "bond_A": 2.045, "bader_charge_e": 3.04}, "O": {"coordination": 3.4, "bond_A": 2.141, "bader_charge_e": -1.34}}, "mean_anion_shifts_from_fluorite_A": {"tetragonal_along_a": 0.356, "polar_along_c": 0.285, "antipolar_along_c": 0.278}, "mean_stress_in_the_plane_GPa": 0.0}, "gap_eV": {"r²SCAN+rVV10": 4.15, "HSE06": 5.27}}, "uniform_reversal": {"by the tetragonal structure": {"motion": "The threefold oxygens go back through their fluorite sites, and the same layers end polar.", "barrier_meV_per_formula_unit": {"r²SCAN+rVV10": 36.5, "r²SCAN": 34.9, "PBEsol": 36.4, "LDA": 34.4, "HSE06": 35.1}, "polarisation_uC_per_cm2": {"r²SCAN+rVV10": 52.8, "r²SCAN": 50.7, "PBEsol": 53.6, "LDA": 55.7}, "steepest_slope_as_a_field_there_and_back_MV_per_cm": {"r²SCAN+rVV10": [9.3, 9.6], "r²SCAN": [8.6, 8.8], "PBEsol": [9.2, 9.5], "LDA": [9.4, 9.7]}, "reversed_state's_energy_meV_per_formula_unit": {"r²SCAN+rVV10": -3.7, "r²SCAN": -3.8, "PBEsol": -3.5, "LDA": -3.6}, "r²SCAN+rVV10": {"band": "It began as a straight one by the undistorted tetragonal structure, since a band by way of the relaxed tetragonal minimum was higher.", "anions'_mean_travel_against_the_cations_A": 0.568, "effective_charge_of_an_anion_over_that_travel_e": -1.97, "images": {"charge_switched_uC_per_cm2": [0.0, 6.9, 14.0, 21.7, 30.2, 40.9, 52.5, 64.6, 75.9, 84.1, 91.7, 98.7, 105.7], "energy_meV_per_formula_unit": [0.0, 6.1, 19.6, 32.0, 36.5, 31.8, 26.1, 29.2, 33.7, 29.0, 16.4, 2.6, -3.7], "largest_force_left_eV_per_A": 0.03}}, "top": {"r²SCAN+rVV10": {"a_b_c_A": [5.274, 5.069, 5.102], "angles_deg": [89.8, 89.3, 90.0], "volume_per_cation_site_A3": 34.09, "by_element": {"Y": {"coordination": 7.2, "bond_A": 2.286, "bader_charge_e": 2.26}, "Zr": {"coordination": 6.3, "bond_A": 2.136, "bader_charge_e": 2.69}, "Ta": {"coordination": 5.4, "bond_A": 1.992, "bader_charge_e": 3.02}, "O": {"coordination": 3.1, "bond_A": 2.13, "bader_charge_e": -1.34}}, "mean_anion_shifts_from_fluorite_A": {"tetragonal_along_a": 0.306, "polar_along_c": 0.115, "antipolar_along_c": 0.091}, "mean_stress_in_the_plane_GPa": -0.6}, "gap_eV": {"r²SCAN+rVV10": 4.4, "HSE06": 5.54}}}, "with the layers changing roles": {"motion": "The spacer layers turn polar as the polar ones turn into spacers. Halfway is the Pbcn structure, or the tetragonal one where the antipolar shift vanishes.", "barrier_meV_per_formula_unit": {"r²SCAN+rVV10": 36.0, "r²SCAN": 34.4, "PBEsol": 35.9, "LDA": 34.0, "HSE06": 34.6}, "polarisation_uC_per_cm2": {"r²SCAN+rVV10": 53.1, "r²SCAN": 50.9, "PBEsol": 53.8, "LDA": 55.9}, "steepest_slope_as_a_field_there_and_back_MV_per_cm": {"r²SCAN+rVV10": [9.1, 9.6], "r²SCAN": [8.7, 8.8], "PBEsol": [9.1, 9.4], "LDA": [9.2, 9.8]}, "reversed_state's_energy_meV_per_formula_unit": {"r²SCAN+rVV10": -2.0, "r²SCAN": -2.0, "PBEsol": -1.8, "LDA": -1.7}, "antipolar_shift_near_halfway_A": {"r²SCAN+rVV10": 0.01, "r²SCAN": 0.0, "PBEsol": 0.0, "LDA": 0.01}, "r²SCAN+rVV10": {"anions'_mean_travel_against_the_cations_A": 0.571, "effective_charge_of_an_anion_over_that_travel_e": -1.97, "images": {"charge_switched_uC_per_cm2": [0.0, 10.0, 19.9, 30.5, 38.6, 46.6, 54.3, 60.0, 67.9, 76.3, 86.6, 96.1, 106.2], "energy_meV_per_formula_unit": [0.0, 11.5, 29.2, 36.0, 33.5, 29.0, 27.0, 28.3, 32.5, 35.2, 28.4, 10.4, -2.0], "largest_force_left_eV_per_A": 0.04}}, "top": {"r²SCAN+rVV10": {"a_b_c_A": [5.274, 5.069, 5.101], "angles_deg": [89.8, 89.1, 90.0], "volume_per_cation_site_A3": 34.09, "by_element": {"Y": {"coordination": 7.2, "bond_A": 2.288, "bader_charge_e": 2.26}, "Zr": {"coordination": 6.3, "bond_A": 2.136, "bader_charge_e": 2.69}, "Ta": {"coordination": 5.4, "bond_A": 1.993, "bader_charge_e": 3.02}, "O": {"coordination": 3.1, "bond_A": 2.131, "bader_charge_e": -1.34}}, "mean_anion_shifts_from_fluorite_A": {"tetragonal_along_a": 0.305, "polar_along_c": 0.113, "antipolar_along_c": 0.093}, "mean_stress_in_the_plane_GPa": -0.6}, "gap_eV": {"r²SCAN+rVV10": 4.4, "HSE06": 5.54}}}, "across the cation planes": {"motion": "The threefold oxygens go on through a plane of cations, by the Pbcm structure. That moves charge the opposite way to the other two routes.", "barrier_meV_per_formula_unit": {"r²SCAN+rVV10": 129.4, "r²SCAN": 142.3, "PBEsol": 134.4, "LDA": 131.0, "HSE06": 163.4}, "polarisation_uC_per_cm2": {"r²SCAN+rVV10": 66.9, "r²SCAN": 68.4, "PBEsol": 66.7, "LDA": 66.5}, "steepest_slope_as_a_field_there_and_back_MV_per_cm": {"r²SCAN+rVV10": [14.0, 14.2], "r²SCAN": [15.0, 15.1], "PBEsol": [14.9, 15.1], "LDA": [14.9, 15.2]}, "reversed_state's_energy_meV_per_formula_unit": {"r²SCAN+rVV10": -0.3, "r²SCAN": -0.3, "PBEsol": -0.5, "LDA": -0.5}, "r²SCAN+rVV10": {"anions'_mean_travel_against_the_cations_A": 0.703, "effective_charge_of_an_anion_over_that_travel_e": -2.02, "images": {"charge_switched_uC_per_cm2": [0.0, 8.7, 20.1, 34.1, 49.8, 66.6, 84.4, 100.5, 114.2, 125.2, 133.7], "energy_meV_per_formula_unit": [0.0, 8.9, 37.3, 78.7, 115.0, 129.2, 113.8, 76.3, 35.3, 8.1, -0.3], "largest_force_left_eV_per_A": 0.03}}, "top": {"r²SCAN+rVV10": {"a_b_c_A": [5.274, 5.069, 4.976], "angles_deg": [90.2, 89.9, 90.0], "volume_per_cation_site_A3": 33.25, "by_element": {"Y": {"coordination": 6.7, "bond_A": 2.274, "bader_charge_e": 2.24}, "Zr": {"coordination": 6.2, "bond_A": 2.134, "bader_charge_e": 2.68}, "Ta": {"coordination": 5.8, "bond_A": 2.0, "bader_charge_e": 3.01}, "O": {"coordination": 3.0, "bond_A": 2.116, "bader_charge_e": -1.33}}, "mean_anion_shifts_from_fluorite_A": {"tetragonal_along_a": 0.37, "polar_along_c": 0.62, "antipolar_along_c": 0.62}, "mean_stress_in_the_plane_GPa": 1.0}, "gap_eV": {"r²SCAN+rVV10": 4.22, "HSE06": 5.26}}}}, "easiest_uniform_route": {"r²SCAN+rVV10": "with the layers changing roles or by the tetragonal structure (within 2 meV)", "r²SCAN": "with the layers changing roles or by the tetragonal structure (within 2 meV)", "PBEsol": "with the layers changing roles or by the tetragonal structure (within 2 meV)", "LDA": "with the layers changing roles or by the tetragonal structure (within 2 meV)", "HSE06": "with the layers changing roles or by the tetragonal structure (within 2 meV)"}, "lowest_free_path_found": {"search": "PET-MAD relaxed 14 paths, towards 3 reversed states. The one that was kept, by its r²SCAN+rVV10 top, began as the route by the tetragonal structure, taken as a moving front. It has 3 high summits in PET-MAD, of which r²SCAN+rVV10 refined 1.", "barrier_meV_per_formula_unit": {"r²SCAN+rVV10": 32.3, "r²SCAN": 31.1, "PBEsol": 32.5, "LDA": 29.5, "HSE06": 31.3}, "note": "Its rows of oxygen are in step at its top, as at a saddle of uniform reversal, though a single atom can lead the motion there. That top is lower than the bands above found.", "r²SCAN+rVV10": {"barrier_eV_per_cell": 1.03, "rows_of_oxygen_at_the_top": {"under a fifth of the way": 0, "on their way": 8, "over four fifths of the way": 0}}, "top": {"r²SCAN+rVV10": {"a_b_c_A": [5.274, 5.069, 5.104], "angles_deg": [89.5, 89.1, 90.0], "volume_per_cation_site_A3": 34.1, "by_element": {"Y": {"coordination": 7.2, "bond_A": 2.293, "bader_charge_e": 2.26}, "Zr": {"coordination": 6.4, "bond_A": 2.139, "bader_charge_e": 2.69}, "Ta": {"coordination": 5.4, "bond_A": 1.991, "bader_charge_e": 3.02}, "O": {"coordination": 3.1, "bond_A": 2.133, "bader_charge_e": -1.34}}, "mean_anion_shifts_from_fluorite_A": {"tetragonal_along_a": 0.305, "polar_along_c": 0.117, "antipolar_along_c": 0.097}, "mean_stress_in_the_plane_GPa": -0.3}, "gap_eV": {"r²SCAN+rVV10": 4.36, "HSE06": 5.48}}}, "changes": {"from": "ZrO2 with Y on 6.25% of the cation sites and Ta on 6.25% of the cation sites, stress-free", "the barrier to uniform reversal by the tetragonal structure, in meV per formula unit": {"r²SCAN+rVV10": 1.1, "r²SCAN": 1.2, "PBEsol": 1.2, "LDA": 1.5, "HSE06": 0.7, "methods_agree_on_the_sign": "too close to tell"}, "the barrier to uniform reversal with the layers changing roles, in meV per formula unit": "Not compared, as the two cases' bands pass by different structures halfway.", "the barrier to uniform reversal across the cation planes, in meV per formula unit": {"r²SCAN+rVV10": 2.9, "r²SCAN": 3.6, "PBEsol": 2.8, "LDA": 2.2, "HSE06": 3.7, "methods_agree_on_the_sign": "yes"}, "the barrier on the lowest free path found, in meV per formula unit": {"r²SCAN+rVV10": 0.7, "r²SCAN": 0.8, "PBEsol": 0.8, "LDA": 1.0, "HSE06": 0.6, "methods_agree_on_the_sign": "too close to tell", "note": "The two paths lead to different reversed states, by different routes, which the methods can rank differently. The two paths differ in kind, as only one has its rows in step at its top."}, "the polarisation that reverses by the tetragonal structure, in μC/cm²": {"r²SCAN+rVV10": -0.1, "r²SCAN": -0.1, "PBEsol": -0.1, "LDA": -0.1, "methods_agree_on_the_sign": "too close to tell"}, "the polarisation that reverses across the cation planes, in μC/cm²": {"r²SCAN+rVV10": 0.1, "r²SCAN": 0.1, "PBEsol": 0.1, "LDA": 0.1, "methods_agree_on_the_sign": "too close to tell"}}, "r²SCAN+rVV10_structure_at_the_top_with_the_layers_changing_roles": {"cell_A": [[10.547, 0.0, 0.0], [0.0, 10.137, 0.0], [0.169, 0.034, 10.201]], "fractional_positions": {"Y": "0.0052 0.0026 0.0153; 0.5065 0.4939 0.5146", "Zr": "0.0073 0.0036 0.5112; 0.9910 0.2484 0.2618; 0.9968 0.2458 0.7601; 0.0018 0.5025 0.0120; 0.0070 0.5015 0.5128; 0.9944 0.7478 0.2620; 0.9892 0.7465 0.7617; 0.2425 0.0077 0.2575; 0.2416 0.0044 0.7582; 0.2583 0.2437 0.0040; 0.2587 0.2484 0.5099; 0.2417 0.5041 0.7616; 0.2586 0.7542 0.0140; 0.2545 0.7477 0.5097; 0.5072 0.0018 0.0139; 0.5052 0.9984 0.5099; 0.4968 0.2443 0.2634; 0.4952 0.2409 0.7595; 0.5037 0.5034 0.0109; 0.4993 0.7449 0.2596; 0.7444 0.0092 0.2622; 0.7494 0.0020 0.7653; 0.7561 0.2504 0.0120; 0.7574 0.2492 0.5189; 0.7408 0.5067 0.2595; 0.7455 0.5030 0.7613; 0.7576 0.7566 0.0143; 0.7565 0.7440 0.5087", "Ta": "0.2399 0.5054 0.2566; 0.4889 0.7429 0.7577", "O": "0.1459 0.1406 0.1420; 0.1041 0.1373 0.3889; 0.1467 0.1281 0.6347; 0.1149 0.1425 0.8841; 0.0840 0.3999 0.1665; 0.1697 0.3950 0.3985; 0.0982 0.3809 0.6483; 0.1629 0.3933 0.9103; 0.1539 0.6283 0.1410; 0.1029 0.6334 0.3873; 0.1460 0.6288 0.6372; 0.0972 0.6348 0.8904; 0.1059 0.8776 0.1613; 0.1669 0.8933 0.4110; 0.0867 0.8861 0.6571; 0.1672 0.8862 0.9036; 0.3943 0.1299 0.1359; 0.3539 0.1029 0.3925; 0.3960 0.1184 0.6372; 0.3578 0.1081 0.8891; 0.3295 0.3785 0.1545; 0.4078 0.3450 0.4042; 0.3451 0.3667 0.6554; 0.4141 0.3569 0.9077; 0.3960 0.6234 0.1395; 0.3433 0.6077 0.3815; 0.3946 0.6269 0.6459; 0.3489 0.6163 0.8902; 0.3526 0.8773 0.1464; 0.4167 0.8475 0.4115; 0.3378 0.8607 0.6582; 0.4209 0.8532 0.9006; 0.6434 0.1300 0.1372; 0.6021 0.1282 0.3874; 0.6473 0.1170 0.6357; 0.6045 0.1398 0.8916; 0.5833 0.3884 0.1573; 0.6672 0.3791 0.3995; 0.6069 0.3698 0.6600; 0.6647 0.4012 0.9157; 0.6459 0.6294 0.1315; 0.6096 0.6363 0.3834; 0.6449 0.6324 0.6443; 0.5911 0.6431 0.8837; 0.5982 0.8828 0.1536; 0.6643 0.8896 0.4090; 0.5796 0.8753 0.6623; 0.6618 0.8974 0.9113; 0.8868 0.1301 0.1433; 0.8532 0.1150 0.3926; 0.8991 0.1200 0.6388; 0.8531 0.1252 0.8844; 0.8398 0.3724 0.1524; 0.9173 0.3574 0.4131; 0.8486 0.3669 0.6563; 0.9137 0.3636 0.9052; 0.8980 0.6270 0.1364; 0.8548 0.6126 0.3879; 0.8960 0.6186 0.6369; 0.8463 0.6182 0.8902; 0.8470 0.8703 0.1568; 0.9156 0.8577 0.4099; 0.8341 0.8630 0.6529; 0.9019 0.8620 0.8972"}}, "notes_on_the_results": {"doubts": ["The free path reaches the same state as the route by the tetragonal structure over a lower top whose rows are also in step, so that band's barrier may be only an upper bound. The rest of the free path needn't be uniform, though."]}, "run_times": ["tighter r²SCAN+rVV10 relaxations of the phases in our DFT code, 6 runs (96 atoms): 40 to 130 s each on 8 vCPUs (AMD EPYC, Intel Xeon).", "one route's r²SCAN+rVV10 relaxations and elastic bands in our DFT code, with starts and steps from PET-MAD, 4 runs (96 atoms): 804 to 3,534 s each on 8 vCPUs (AMD EPYC 9755, Intel Xeon).", "a search for paths with PET-MAD, and its r²SCAN+rVV10 saddles in our DFT code, 2 runs (96 atoms): 1,199 to 1,517 s each on 16 vCPUs (Intel Xeon).", "r²SCAN+rVV10 single points in our DFT code, with a search for lower electronic states and Bader charges (96 atoms): 1,019 s on 8 vCPUs (AMD EPYC).", "the phases, bands and saddle relaxed again in r²SCAN, in our DFT code, with steps from PET-MAD (96 atoms): 2,551 s on 8 vCPUs (AMD EPYC).", "tighter r²SCAN relaxations of the phases in our DFT code (96 atoms): 391 s on 8 vCPUs (AMD EPYC 9755).", "r²SCAN single points in our DFT code, with a search for lower electronic states (96 atoms): 768 s on 8 vCPUs (AMD EPYC).", "the phases, bands and saddle relaxed again in PBEsol, in our DFT code, with steps from PET-MAD (96 atoms): 853 s on 8 vCPUs (AMD EPYC).", "tighter PBEsol relaxations of the phases in our DFT code (96 atoms): 132 s on 8 vCPUs (AMD EPYC).", "PBEsol single points in our DFT code, with a search for lower electronic states (96 atoms): 269 s on 8 vCPUs (AMD EPYC 9755).", "the phases, bands and saddle relaxed again in LDA, in our DFT code, with steps from PET-MAD (96 atoms): 931 s on 8 vCPUs (AMD EPYC).", "tighter LDA relaxations of the phases in our DFT code (96 atoms): 217 s on 8 vCPUs (AMD EPYC 9755).", "LDA single points in our DFT code, with a search for lower electronic states (96 atoms): 222 s on 8 vCPUs (AMD EPYC 9755).", "HSE06 single points in our DFT code, with a search for lower electronic states (96 atoms): 81 s on one H100.", "r²SCAN+rVV10 single points in our DFT code, with a search for lower electronic states and Berry phases (96 atoms): 1,367 s on 8 vCPUs (AMD EPYC).", "r²SCAN single points in our DFT code, with a search for lower electronic states and Berry phases (96 atoms): 1,510 s on 8 vCPUs (AMD EPYC).", "PBEsol single points in our DFT code, with a search for lower electronic states and Berry phases (96 atoms): 535 s on 8 vCPUs (AMD EPYC 9755).", "LDA single points in our DFT code, with a search for lower electronic states and Berry phases (96 atoms): 550 s on 8 vCPUs (AMD EPYC 9755)."]}